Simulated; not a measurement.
{"step": "Co(tmeda)Cl2* → Co(CH3N(CH3)CH2CHN(CH3)CH3)Cl2* + H*", "abbreviations": {"tmeda": "tetramethylethylenediamine, C6H16N2"}, "face": "CoSi₂(110)", "about": "Part of a network of reactions for the thermal atomic layer deposition of CoSi2 on itself. The slab was cut from the crystal at rev-vdW-DF2's lattice (a = 5.349 Å), and is 7.6 Å thick, with its lowest 60% of atoms held and Co and Si outermost. In rev-vdW-DF2 its surface energy is 16% above that of the lowest face that was tried, (111), at chemical potentials midway between those of the film's equilibria with its two neighbouring solids. In rev-vdW-DF2's tests of this slab with Cl, CO and an adatom, a finer k-mesh than the energies' moved an energy of adsorption by up to 0.03 eV (1.8%), a wider cell (where the site was the same) by 0.02 eV (1.3%), and more held layers by 0.03 eV (1.8%), where the percentages are of those energies' mean size.", "method": "Plane-wave PAW DFT in our DFT code. rev-vdW-DF2 made the structures and vibrations, from starts that learned potentials proposed, and r²SCAN+rVV10, optB88-vdW and RPBE are single points on those structures. optB88-vdW is close kin to rev-vdW-DF2, so their agreement shows little, and RPBE has no dispersion, so it binds large fragments too weakly. A star marks what is adsorbed. Each fragment is alone in its cell on a clean face, where a film that grows is crowded and rough. Energies are electronic, with no zero-point energy unless they say so. The slab is Co40Si80, with its lowest 72 atoms held, in a cell of 1.62 nm² by 27.5 Å, with a dipole correction. Its k-mesh is 2×2 shifted for structures and 2×2 shifted for energies, which are extrapolated from a Gaussian smearing of 0.2 eV. Each energy had a search for lower electronic states. rev-vdW-DF2's also tested for a magnet, and the other methods have spin only where it found one. Wavenumbers are with the slab held still, so by the reduced mass the stretch of a bond to one of its atoms is too low, by up to about half where that atom is much the lighter. Reactants and products are each at their lowest found, and apart, from runs that aren't among those timed here. For a metal complex that any cycle doses, a whole silane, H2, O2, O3 and N2O, that is only among the forms in which it lands from the gas. Free molecules and solids were relaxed in rev-vdW-DF2 too, in cells and meshes of their own, and each method has one cutoff for them and the slab. Atoms count as bonded within 1.22 times the sum of their covalent radii plus 0.1 Å, and hollows of different stacking aren't told apart.", "search": "The learned potential PET-MAD began 18 scans and 40 guesses with the bonds half made, and refined the lowest, which it also tried at 24 other places. Another learned potential climbed from 32 copies of the lowest tops. DFT tried 1 of the lowest paths, and a lower one may exist. Moves between sites and conformers are taken to be faster than the step. One calculator jumped between all these structures, which is the likely cause of any warning on its trajectory's energy.", "known_errors": ["Against 15 barriers of small molecules on Ru, Rh, Ir and NiAl, derived from measurements (three are those of functionals that match molecular beams, one of them RPBE), the mean absolute error was 0.41 eV (46% of the mean size) in rev-vdW-DF2, 0.50 (55%) in r²SCAN+rVV10, 0.35 (39%) in optB88-vdW and 0.16 (18%) in RPBE. On average rev-vdW-DF2 put the 7 from the gas 0.56 eV (77%) too low, the 5 splittings on the surface 0.29 eV (31%) too low and the 3 recombinations 0.28 eV (22%) too high. In rev-vdW-DF2, 29 differences between them of over 0.2 eV (0.87 on average) were 58% off, and 86% had the right sign. So rev-vdW-DF2 missed our pass mark (0.2 eV and 25%, with differences under 50% off and 85% right in sign). RPBE met it. Trends between faces are barely tested. No measured case had a halogen, a precursor or a large ligand, or was on Mo or a silicide.", "In all 26 whole reactions that were checked against tabulated enthalpies (of metal halides, carbonyls and RuO₄), all four methods put the way from the gaseous precursor to the film too far uphill, by a mean 1.6 to 1.9 eV a molecule (47% to 57% of the mean size). Their spread doesn't show this error, and how it's shared among the steps is unknown.", "A random 162 steps were searched again on PET-MAD alone, about three times as hard and from another seed. In rev-vdW-DF2 its top was over 0.1 eV lower (about 14% of a typical barrier) in 24, and that much higher in 11. Only 10 of the lower ones were converged saddles that lead to the products, and those were at most 0.5 eV lower.", "As a test of the program alone, VASP made r²SCAN+rVV10 single points on the same structures for 1099 steps of smaller fragments without spin. Its barriers differed from our DFT code's by a mean 0.004 eV (0.6% of their mean size), and by at most 0.03."], "outcome": "The top is a saddle that was converged on DFT's forces, with a negative curvature along its mode. DFT relaxations from its two sides gave the structures before and after it. Those could stop at 0.05 eV/Å, so either may be a shelf and no true minimum.", "top_above_the_reactants_eV": {"rev-vdW-DF2": 1.06, "r²SCAN+rVV10": 1.14, "optB88-vdW": 1.14, "RPBE": 0.77, "range": "0.37 eV, 36% of their mean size (0.08 eV without RPBE)"}, "top_above_the_free_molecule_eV": {"rev-vdW-DF2": -1.39, "r²SCAN+rVV10": -0.75, "optB88-vdW": -1.29, "RPBE": 0.71, "range": "2.10 eV, 203% of their mean size (0.64 eV without RPBE)", "signs": "differ, but only by RPBE's"}, "reaction_energy_eV": {"rev-vdW-DF2": 0.02, "r²SCAN+rVV10": -0.13, "optB88-vdW": 0.12, "RPBE": 0.3, "range": "0.43 eV, 302% of their mean size (0.25 eV without RPBE)", "signs": "differ"}, "rates": {"about": "By transition-state theory, at kT/h over the highest in free energy of the top and the two sides, with no tunnelling, diffusion or count of equivalent paths. Where two fragments meet, a constant is per site, and is to be multiplied by both coverages. The adsorbate's atoms vibrate harmonically on a rigid slab, with imaginary modes and those under 50 cm⁻¹ raised to that, which understates the entropy of what is loosely bound.", "°C": [200, 300, 400], "forward": {"rev-vdW-DF2_zero_point_change_to_the_top_eV": -0.21, "rev-vdW-DF2_prefactor_over_the_top_at_300_°C_per_s": "2.1e+14", "log10_rate_constant_per_s": {"rev-vdW-DF2": [5.1, 6.9, 8.1], "r²SCAN+rVV10": [4.4, 6.2, 7.5], "optB88-vdW": [4.4, 6.2, 7.5], "RPBE": [8.2, 9.4, 10.2], "range": [3.8, 3.2, 2.7], "range_without_RPBE": [0.7, 0.7, 0.6]}}, "backward": {"rev-vdW-DF2_zero_point_change_to_the_top_eV": -0.09, "rev-vdW-DF2_prefactor_over_the_top_at_300_°C_per_s": "9.8e+14", "log10_rate_constant_per_s": {"rev-vdW-DF2": [4.7, 6.6, 7.9], "r²SCAN+rVV10": [2.3, 4.6, 6.3], "optB88-vdW": [4.9, 6.8, 8.1], "RPBE": [10.7, 11.6, 12.2], "range": [8.4, 7.0, 5.9], "range_without_RPBE": [2.6, 2.2, 1.8]}}, "from_the_gas": {"about": "Of an ideal gas that is trapped at every collision, and then either leaves or takes this step, on 15 sites a nm².", "collisions_per_site_and_s_at_10_Pa": [5100.0, 4700.0, 4300.0], "log10_chance_per_collision": {"rev-vdW-DF2": [0.0, 0.0, 0.0], "r²SCAN+rVV10": [0.0, 0.0, 0.0], "optB88-vdW": [0.0, 0.0, 0.0], "RPBE": [-12.0, -10.8, -9.9], "range": [12.0, 10.8, 9.9], "range_without_RPBE": [0.0, 0.0, 0.0]}}}, "in_rev-vdW-DF2": {"apart": {"Co(tmeda)Cl2*": "Co to 2 Si; Cl to 1 Co (×2)", "Co(CH3N(CH3)CH2CHN(CH3)CH3)Cl2*": "Co to 2 Si; N to 1 Co; C to 1 Co; Cl to 1 Co and 1 Si; Cl to 1 Co", "H*": "H to 1 Co and 1 Si"}, "along_the_path": {"before": {"eV_against_the_top_on_the_structures_mesh": -0.05, "parting_C14–H15_Å": 1.22, "bonded": "Co to 2 Si; Cl to 1 Co; Cl to 1 Co and 1 Si"}, "top": {"eV_against_the_top_on_the_structures_mesh": 0.0, "parting_C14–H15_Å": 1.45, "bonded": "Co to 2 Si; Cl to 1 Co; Cl to 1 Co and 1 Si"}, "after": {"eV_against_the_top_on_the_structures_mesh": -0.25, "parting_C14–H15_Å": 2.21, "bonded": "Co to 2 Si; H to 1 Si; Cl to 1 Co; Cl to 1 Co and 1 Si"}}, "at_the_top": {"bonds_to_the_slab_Å": {"Co1–Si(s)": [2.26, 2.3], "Cl26–Co(s)": [2.32], "Cl27–Si(s)": [2.38], "Cl27–Co(s)": [2.49]}, "own_bonds_Å": {"C2–N6": 1.46, "N6–C7": 1.46, "N6–C11": 1.46, "Co1–C14": 2.02, "C11–C14": 1.54, "Co1–H15": 1.51, "Co1–N17": 2.06, "C14–N17": 1.43, "N17–C18": 1.47, "N17–C22": 1.47, "Co1–Cl26": 2.47, "Co1–Cl27": 2.42}, "bader_charge_e": -0.7, "bader_charges_e": {"Co1": 0.23, "C2": 0.33, "N6": -0.95, "C7": 0.34, "C11": 0.35, "C14": 0.25, "N17": -1.0, "C18": 0.3, "C22": 0.31, "Cl26": -0.55, "Cl27": -0.59}, "work_function_eV": {"clean": 5.1, "with_it": 4.01}, "d_band_centre_of_the_bonded_atoms_when_clean_eV": -1.16, "largest_move_of_a_slab_atom_Å": 0.2, "wavenumbers_cm-1": "550i 38 48 61 65 81 93 98 120 127 134 143 149 166 186 199 209 225 233 247 254 264 273 314 331 387 415 428 439 547 599 715 743 855 919 955 1017 1029 1033 1074 1077 1086 1109 1131 1140 1171 1177 1254 1277 1301 1330 1357 1382 1390 1404 1408 1412 1421 1426 1429 1437 1440 1444 1457 1463 1978 2826 2830 2840 2906 2912 2913 2934 2960 2966 2999 3002 3004 3013 3036 3068", "structure_Å": "Co1 0.00 0.00 1.74; C2 1.33 -3.41 3.33; H3 0.97 -4.46 3.27; H4 2.39 -3.41 3.64; H5 1.29 -2.98 2.32; N6 0.54 -2.61 4.26; C7 0.59 -3.16 5.60; H8 0.14 -4.18 5.67; H9 1.64 -3.24 5.92; H10 0.06 -2.50 6.30; C11 -0.82 -2.41 3.78; H12 -1.19 -3.28 3.19; H13 -1.49 -2.33 4.66; C14 -1.12 -1.16 2.95; H15 -0.30 -1.48 1.79; H16 -2.11 -1.28 2.50; N17 -0.98 0.13 3.54; C18 -0.13 0.31 4.73; H19 -0.70 0.03 5.64; H20 0.14 1.37 4.80; H21 0.76 -0.31 4.64; C22 -2.20 0.95 3.60; H23 -2.80 0.68 4.49; H24 -2.80 0.80 2.69; H25 -1.92 2.01 3.66; Cl26 2.38 -0.15 2.41; Cl27 0.27 2.40 1.77; Si(s) -1.48 0.39 0.02; Si(s) 0.77 -1.10 -0.07; Co(s) 2.98 -0.24 0.17; Co(s) -1.44 2.78 -0.01; Si(s) 0.72 3.73 -0.15"}}, "notes": ["Whatever has over nine atoms other than H is in a wider cell than the rest. Each energy is taken against its own cell's clean slab.", "Past the top further bonds part, to give CoH(CH3N(CH3)CH2CHN(CH3)CH3)Cl* + Cl*, so the path doesn't end at the equation's products, and any backward rate follows only from detailed balance."], "run_times": ["a search for a fragment's poses with the learned potential PET-MAD (147 atoms): 3,874 s on 16 vCPUs (Intel Xeon).", "a search for a step's saddles with the learned potential PET-MAD (147 atoms): 5,805 s on 16 vCPUs (Intel Xeon).", "rev-vdW-DF2 search for a saddle and its ends in our DFT code, with the learned potential PET-MAD choosing the steps (147 atoms): 980 s on 16 vCPUs (Intel Xeon).", "rev-vdW-DF2 relaxation of a slab in our DFT code (120 atoms): 55 s on 16 vCPUs (AMD EPYC).", "rev-vdW-DF2 single point on a slab in our DFT code, with a search for lower electronic states, 3 runs (120 to 147 atoms): 70 to 747 s each on 16 vCPUs (AMD EPYC, Intel Xeon).", "r²SCAN+rVV10 single point on a slab in our DFT code, with a search for lower electronic states, 2 runs (120 to 147 atoms): 239 to 272 s each on 16 vCPUs (AMD EPYC).", "optB88-vdW single point on a slab in our DFT code, with a search for lower electronic states, 2 runs (120 to 147 atoms): 33 to 79 s each on 16 vCPUs (AMD EPYC).", "RPBE single point on a slab in our DFT code, with a search for lower electronic states, 2 runs (120 to 147 atoms): 49 s each on 16 vCPUs (AMD EPYC).", "searches for saddles and their ends with a learned potential, and not DFT (147 atoms): 16 s on one shared H100.", "rev-vdW-DF2 force constants of an adsorbate by finite differences in our DFT code, 5 runs (147 atoms): 805 to 2,994 s each on 16 vCPUs (AMD EPYC, Intel Xeon)."]}